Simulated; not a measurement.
{"formula": "Li2MoO4", "space_group": "R-3", "property": "the electronic and static permittivities, Born charges and optical vibrations at Γ", "method": {"name": "the dielectric response, starting from the crystal as relaxed in r²SCAN+rVV10", "program": "our DFT code", "run_in": "r²SCAN+rVV10", "as_run": ["Our DFT code calculated the response to a field by perturbation theory in r²SCAN, and the vibrations at Γ from displacements in r²SCAN+rVV10, for the relaxed crystal."], "by_quantity": ["birefringence: r²SCAN, of the electrons alone, at long wavelengths; in size", "electronic permittivity: r²SCAN", "refractive index: r²SCAN, of the electrons alone, at long wavelengths"], "in_general": "Perturbation theory gives the electronic permittivity and, except in most magnets, the Born charges. Where it can't take the ground state's functional, another stands in. Harmonic vibrations give the ions' part. Against measurements, r²SCAN's electronic permittivity was typically 5% off (HSE06's 2%), at worst 31% high or 66% low, and the top frequency 3%. Across 120 crystals, r²SCAN's static permittivity was typically 4% off below 20, and 21% above. Our DFT code gives the electrons' response and force constants. A repeat uses VASP. Our own scripts take slopes where runs give only forces or Berry phases, impose symmetry and sum rules, find the modes, and apply Gonze and Lee's formulas."}, "notes": ["Our DFT code calculated the response to a field by perturbation theory in r²SCAN, and the vibrations at Γ from displacements in r²SCAN+rVV10, for the relaxed crystal."], "structure": {"cell": {"a": 14.226, "c": 9.494}, "sites": [["Li", "18f", 0.0198, 0.2117, 0.4139], ["Li", "18f", 0.0243, 0.2143, 0.0847], ["Mo", "18f", 0.0204, 0.2159, 0.7493], ["O", "18f", 0.0014, 0.3292, 0.7481], ["O", "18f", 0.0888, 0.2147, 0.5943], ["O", "18f", 0.091, 0.2161, 0.9034], ["O", "18f", 0.0986, 0.2083, 0.25]], "relaxed_in": "r²SCAN+rVV10", "starting_structure": "a measured one from the Crystallography Open Database"}, "values": {"electronic_permittivity": "2.81 (in r²SCAN)", "static_permittivity": 5.3, "refractive_index": "1.678 (in r²SCAN)", "birefringence": "0.002 (in r²SCAN)", "lowest_optical_vibration_at_Γ_in_cm⁻¹": 53, "highest_vibration_at_Γ_without_the_longitudinal_shift_in_cm⁻¹": 932, "highest_vibration_at_Γ_with_the_longitudinal_shift_in_cm⁻¹": 943}, "notes_on_the_results": {"notes": ["Electronic permittivity ε∞, with the ions held: 2.81 in the plane of a and b and 2.82 along c, with a mean of 2.81. Well below the gap and above the vibrations, the mean gives a refractive index of 1.678, and the birefringence is 0.002, with the higher index for a field along c.", "Born charges in e, as means over directions, with their range over an element's sites: Li +1.16 to +1.17, Mo +3.70, O −1.52 to −1.48.", "Static permittivity, with the ions free and the cell held: 5.19 in the plane of a and b and 5.38 along c, with a mean of 5.25. Of the 2.44 that the ions add to the mean, 0.39 comes from the vibration at 835 cm⁻¹ (kinetic energy 80% O and 20% Mo), 0.39 from that at 455 cm⁻¹ (64% Li and 35% O) and 0.24 from that at 430 cm⁻¹ (70% Li and 29% O). The lowest vibration that adds 0.1 or more is at 308 cm⁻¹ (63% O, 25% Li and 12% Mo), and adds 0.13. The polar vibrations' mean frequency, weighted by what each adds and taken over inverse squares, is 359 cm⁻¹. That leaves out those under 134 cm⁻¹, which together add only 0.04.", "Optical vibrations at Γ, without the longitudinal shift, run from 53 to 932 cm⁻¹, and number 123. The lowest one's kinetic energy is 49% Mo and 46% O, and the highest one's 97% O. With the field that a long polar wave brings, the highest frequency in any direction is 943 cm⁻¹, and that vibration's kinetic energy is 81% O and 16% Mo."]}, "run_times": {"this_calculation": ["Our DFT code, r²SCAN+rVV10 finite-difference Γ-point phonons with their ground state (42 atoms, 3×3×3 k-mesh): 14 min on 16 vCPUs (AMD EPYC).", "Our DFT code, r²SCAN DFPT permittivity and Born charges with their ground state (42 atoms, 3×3×3 k-mesh, 3×3×3 k-mesh for the density and further k-points of its own for the field's response): 19 s on 16 vCPUs (Intel Xeon).", "Together these used 3.7 vCPU-hours."]}}